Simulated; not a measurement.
{"formula": "PbO", "space_group": "P4/nmm", "property": "point defect", "of": {"defect": "Pb vacancy"}, "method": {"name": "HSE06 supercell at one k-point, with the atoms relaxed from where r²SCAN+rVV10 left them after a search in PBEsol, and corrected for its size, with r²SCAN+rVV10's changes of energy in a larger supercell of 100 atoms", "program": "VASP 6.6.1, with our DFT code for the band gap and the permittivities, and pydefect 0.10.1 for the correction", "known_error": "This sort of defect wasn't checked systematically, but donors' levels deeper than 0.1 eV were 0.3 eV from measured ones on average, and anion vacancies' 0.5 eV; those tests had no larger supercell and no relaxation in the hybrid."}, "notes": ["Charges from +2 to −2 were calculated, in a supercell of 48 atoms whose images lie 10.2 Å apart. There, at one mean-value k-point, away from Γ, VASP relaxed 19 defect structures with PBEsol, and then, with r²SCAN+rVV10, the best at each charge that the defect held. A relaxation stops, often at its first step in the second functional, once it is predicted to gain under 4 meV more in the first or 8 meV in the second, and that gain is counted. One that runs out of steps may have up to 50 meV left. The size correction (after Kumagai and Oba) uses a static permittivity of 8.5 to 19.5 by axis.", "Only the nearest neighbours are listed, so longer bonds may be left out.", "The remaining notes are on the crystal's structure and ground state.", "The gap in r²SCAN+rVV10 is typically 20 to 30% too narrow, by our tests."], "caution": "Some of these results are doubtful; see the notes after them.", "values": {"host_band_gap_eV": 1.96, "stable_charges": null, "transition_levels": [{"charges": "+2/0", "above_valence_band_eV": null, "below_conduction_band_eV": null}, {"charges": "0/-1", "above_valence_band_eV": null, "below_conduction_band_eV": null}, {"charges": "-1/-2", "above_valence_band_eV": null, "below_conduction_band_eV": null}]}, "structure": {"origin_choice": 2, "cell": {"a": 3.979, "c": 5.012}, "sites": [["Pb", "2c", 0.25, 0.25, 0.2363], ["O", "2a", 0.75, 0.25, 0]], "relaxed_in": "r²SCAN+rVV10", "starting_structure": "a measured one from the Crystallography Open Database"}, "ground_state": {"method": "r²SCAN+rVV10", "program": "our DFT code", "energy_above_hull_meV_per_atom": 0, "magnetic_order": "none"}, "notes_on_the_results": {"notes": ["VASP then relaxed the perfect cell and four of the defect's structures in HSE06, on the same lattice but without dispersion forces. The perfect cell's atoms moved by up to 0.02 Å, which gained 0.07 eV, and the defect's structures were given the same moves beforehand. The valence-band top is the perfect cell's highest level, moved by r²SCAN's step from its k-point to the true top. The gap of 1.96 eV is HSE06's by our DFT code on r²SCAN's structure, plus the 0.07 eV by which relaxing widened it at the cell's k-point. These values leave out spin–orbit coupling, which narrows the ground state's gap by 0.05 eV.", "With r²SCAN+rVV10, VASP also relaxed the states that are stable or nearly so in a larger supercell, of 100 atoms whose images lie 12.9 Å apart, and corrected them likewise. That changed their energies by +0.01 eV at 0 and +0.03 eV at −2. HSE06 wasn't run in that cell, and its energies at those charges are given the same changes.", "As the Fermi level rises through the gap, the defect's charge seems to go from +2 to 0, then −1, then −2. (+2/0) isn't settled, and came out 0.09 eV above the valence-band top and 1.87 eV below the conduction-band bottom. It takes more than one electron at once, and there the charge +1 lies at most 0.09 eV higher (which is what a free hole adds to the charge of 0), so the size of any negative U isn't known. (0/−1) isn't settled: at a charge of −1, no state was found that holds its hole, but with a calculated band mass of 4.4 free-electron masses that would be bound too tightly for a hydrogen-like model. The charge of 0 may not be stable at all, since the state at a charge of −1 may lie lower. (−1/−2) isn't settled: at a charge of −1, no state was found that holds its hole, but with a calculated band mass of 4.4 free-electron masses that would be bound too tightly for a hydrogen-like model. Whatever that state's energy, the charges 0 and −2 cross 0.21 eV above the valence-band top and 1.75 eV below the conduction-band bottom.", "Counting from the valence-band top, the study from r²SCAN+rVV10's energies, in HSE06's gap of 1.89 eV on r²SCAN's structure, has (0/−1) not settled; (−1/−2) not settled. Not all of that study's levels are settled.", "At a charge of −2, its 4 nearest O (at first 2.31 Å away) move about 0.25 Å outwards. At a charge of 0, one O atom nearby moves 1.6 Å, and then has 1 O at 1.48 Å. At a charge of +2, one O atom nearby moves 1.4 Å towards the site, and then has 2 O at 1.43 Å, while 2 other O atoms move 0.9 to 1.0 Å.", "In HSE06 some of the charge is in a band at a charge of −1, so that state is left out.", "The defect's own relaxation in HSE06 gained 0.06 eV at +2, 0.04 eV at 0 and 0.01 eV at −2.", "At a charge of 0 or above, the vacancy's holes can bond the anions around it in many ways. So further starting structures brought those anions together, or moved one towards the empty site. The most promising new structures, if any, were also relaxed in r²SCAN+rVV10, and count where it finds them clearly lower. A still lower one isn't ruled out. That near the valence-band top, and at so high a charge, (+2/0) may not lie in the gap at all, given the error of the correction for the cell's size.", "These further numbers aren't settled. A state at a charge of −1 isn't counted, since some of the charge is in a band. If it is counted, then by HSE06's own states, at +2, 0, −1 and −2, (+2/−1) lies 0.05 eV above the valence-band top, and (−1/−2) lies 0.46 eV above the valence-band top. The energy of so spread a hole depends on the cell. At its one k-point, the perfect crystal's highest filled level lies 0.08 eV below the valence-band top, and the hole gains up to 0.14 eV by exchange with itself."]}, "run_times": {"this_property": ["Our DFT code, r²SCAN single point, 2 runs (4 atoms): 4 s (108 k-points) and 4 s (490 k-points) on 4 vCPUs (Intel Xeon).", "Our DFT code, r²SCAN single point with band energies, 3 runs (4 atoms): from 3 s (108 k-points, bands at 89 k-points) to 5 s (216 k-points, bands at 4 k-points) on 4 vCPUs, summing to 12 s.", "Our DFT code, HSE06 single point with band energies (4 atoms, 108 k-points, bands at 1 k-point): 11 s on 16 vCPUs (AMD EPYC).", "Our DFT code, r²SCAN DFPT Γ-point phonons, permittivity and Born charges with their ground state (4 atoms, 192 k-points, further k-points of its own for the field's response): 22 s on 4 vCPUs (AMD EPYC).", "pydefect, finite-size charge corrections, 24 runs: 2 to 4 s each on 4 vCPUs, summing to 56 s.", "Its runs, timed or not, include those on the perfect crystal, and the semilocal search for the defect's structures."]}}